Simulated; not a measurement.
{"formula": "BaCu2Ga3", "space_group": "Cmcm", "property": "plasma frequency and Fermi velocity", "method": {"name": "r²SCAN", "program": "The DFT code and BoltzTraP2 26.3.1", "known_error": "In our tests on 28 metals, its plasma frequencies missed the measured ones by 13% in the median and were mostly too high, most of all in the magnets Fe and FeSn, at 1.7 and 2.6 times the measured."}, "notes": ["BoltzTraP2 interpolated the bands from 2736 irreducible k-points. The sums over the Fermi surface are at 300 K, without spin–orbit coupling. The plasma frequency is Drude's, unscreened. All electrons are taken to have one mean free path λ, which isn't calculated. Correlations that make electrons heavier are left out."], "structure": {"cell": {"a": 10.749, "b": 8.107, "c": 5.135}, "sites": [["Ba", "4c", 0, 0.1537, 0.25], ["Cu", "8e", 0.2982, 0, 0], ["Ga", "4c", 0, 0.5769, 0.25], ["Ga", "8g", 0.1974, 0.7735, 0.25]], "relaxed_in": "r²SCAN", "starting_structure": "a calculated one from the Open Quantum Materials Database"}, "values": {"plasma_frequency_eV": 3.06, "rms_fermi_velocity_1e5_m_per_s": 5.54, "resistivity_times_mean_free_path_1e-16_ohm_m2": 30.6, "lowest_plasma_frequency_eV": 1.94, "highest_plasma_frequency_eV": 3.57, "resistivity_times_mean_free_path_along_best_axis_1e-16_ohm_m2": 23.0, "resistivity_times_mean_free_path_along_worst_axis_1e-16_ohm_m2": 66.1}, "ground_state": {"method": "r²SCAN", "program": "dft", "energy_above_hull_meV_per_atom": 0, "magnetic_order": "none"}, "notes_on_the_results": {"notes": ["The plasma frequency is 3.57 eV along b, 3.40 along c and 1.94 along a, with a root mean square of 3.06. On their own k-mesh, these sums have 0.22 states per eV and atom at the Fermi level.", "The resistivity times λ is 23.0 × 10⁻¹⁶ Ω m² along b, 25.4 along c and 66.1 along a, with a harmonic mean of 30.6."]}, "run_times": {"this_property": ["r²SCAN single point with band energies, 11 runs (12 atoms, 192 k-points): from 10 s (bands at 64 k-points) to 41 s (bands at 1,088 k-points) on 16 vCPUs (AMD EPYC), summing to 5.2 min.", "BoltzTraP2, band interpolation and Boltzmann transport, 5 runs (12 atoms): from 4 s (5 bands, 64 irreducible k-points) to 56 s (6 bands, 2,736 irreducible k-points) on 4 vCPUs (AMD EPYC), summing to 80 s.", "Together these used 89 vCPU-minutes."]}}